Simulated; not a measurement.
{"formula": "Ge4Sb2Te7", "space_group": "R-3m", "property": "shifts of the vibrations at Γ with pressure", "method": {"name": "harmonic modes at Γ, from force constants by displacements in r²SCAN+rVV10, in cells with 1% less and more volume, with the shape and atoms relaxed", "program": "The DFT code, with our own scripts for the modes and their slopes", "known_error": "In our tests on 14 insulators without moments, half of 62 measured slopes, all under 10 cm⁻¹ per GPa, were met within 0.4, and nine in ten within 1.1."}, "notes": ["A Grüneisen parameter is −d ln ν/d ln V, and a slope is that times the frequency over the bulk modulus, both at zero pressure and 0 K.", "A line whose frequency is imaginary or zero is given no shift.", "Under 50 cm⁻¹ neither a Grüneisen parameter nor a slope counts as a value, since a small error in the forces can change them much.", "In our tests, two codes' Grüneisen parameters differed by up to 0.15 for lines above 170 cm⁻¹, and mostly by up to 0.4 for those from 90 to 150, and none under 90 was compared. For a line near 90 cm⁻¹ that pressure softens fast, they were −5.9 and −4.4.", "Polar modes are taken at their transverse frequencies.", "A negative frequency is an imaginary one.", "The values leave out spin–orbit coupling.", "The remaining notes are on the crystal's structure and ground state.", "The ground state's two gaps alone don't show whether spin–orbit coupling has inverted the bands.", "Without spin–orbit coupling, a narrow gap in r²SCAN+rVV10 of a compound of Sb, Te, Hg or Tl can be too wide as well as too narrow.", "With spin–orbit coupling a gap in r²SCAN+rVV10 is usually too narrow, unless the bands are inverted, so it needn't be nearer the real one than the gap without."], "caution": "Some of these results are doubtful; see the notes after them.", "values": {"highest_mode_slope_cm-1_per_GPa": null, "highest_mode_gruneisen_parameter": null, "least_gruneisen_parameter_of_modes_from_50_cm-1": null, "modes": [{"frequency_cm-1": -81, "symmetry": "Eu", "allowed_in": "infrared", "gruneisen_parameter": null, "slope_cm-1_per_GPa": null, "kinetic_energy_and_motion": "Ge 62%, Te 33%"}, {"frequency_cm-1": 19, "symmetry": "Eg", "allowed_in": "Raman", "gruneisen_parameter": null, "slope_cm-1_per_GPa": null, "kinetic_energy_and_motion": "Sb 39%, Te 35%, Ge 25%"}, {"frequency_cm-1": 34, "symmetry": "A1g", "allowed_in": "Raman", "gruneisen_parameter": null, "slope_cm-1_per_GPa": null, "kinetic_energy_and_motion": "Te 62%, Sb 27%"}, {"frequency_cm-1": 37, "symmetry": "Eu", "allowed_in": "infrared", "gruneisen_parameter": null, "slope_cm-1_per_GPa": null, "kinetic_energy_and_motion": "Te 46%, Sb 34%, Ge 20%"}, {"frequency_cm-1": 50, "symmetry": "A2u", "allowed_in": "infrared", "gruneisen_parameter": null, "slope_cm-1_per_GPa": null, "kinetic_energy_and_motion": "Te 67%, Sb 21%"}, {"frequency_cm-1": 53, "symmetry": "Eg", "allowed_in": "Raman", "gruneisen_parameter": null, "slope_cm-1_per_GPa": null, "kinetic_energy_and_motion": "Ge 55%, Te 33%"}, {"frequency_cm-1": 68, "symmetry": "Eg", "allowed_in": "Raman", "gruneisen_parameter": null, "slope_cm-1_per_GPa": null, "kinetic_energy_and_motion": "Te 73%, Sb 19%; stretches Sb–Te"}, {"frequency_cm-1": 72, "symmetry": "Eu", "allowed_in": "infrared", "gruneisen_parameter": null, "slope_cm-1_per_GPa": null, "kinetic_energy_and_motion": "Ge 53%, Te 42%"}, {"frequency_cm-1": 76, "symmetry": "A1g", "allowed_in": "Raman", "gruneisen_parameter": null, "slope_cm-1_per_GPa": null, "kinetic_energy_and_motion": "Te 70%, Ge 19%"}, {"frequency_cm-1": 87, "symmetry": "A2u", "allowed_in": "infrared", "gruneisen_parameter": null, "slope_cm-1_per_GPa": null, "kinetic_energy_and_motion": "Te 59%, Ge 35%"}, {"frequency_cm-1": 90, "symmetry": "Eg", "allowed_in": "Raman", "gruneisen_parameter": null, "slope_cm-1_per_GPa": null, "kinetic_energy_and_motion": "Ge 57%, Te 42%"}, {"frequency_cm-1": 93, "symmetry": "Eu", "allowed_in": "infrared", "gruneisen_parameter": null, "slope_cm-1_per_GPa": null, "kinetic_energy_and_motion": "Te 60%, Sb 28%; stretches Sb–Te"}, {"frequency_cm-1": 101, "symmetry": "A2u", "allowed_in": "infrared", "gruneisen_parameter": null, "slope_cm-1_per_GPa": null, "kinetic_energy_and_motion": "Te 55%, Ge 45%"}, {"frequency_cm-1": 109, "symmetry": "Eu", "allowed_in": "infrared", "gruneisen_parameter": null, "slope_cm-1_per_GPa": null, "kinetic_energy_and_motion": "Te 100%"}, {"frequency_cm-1": 111, "symmetry": "Eg", "allowed_in": "Raman", "gruneisen_parameter": null, "slope_cm-1_per_GPa": null, "kinetic_energy_and_motion": "Te 60%, Sb 20%, Ge 20%; stretches Sb–Te"}, {"frequency_cm-1": 112, "symmetry": "A1g", "allowed_in": "Raman", "gruneisen_parameter": null, "slope_cm-1_per_GPa": null, "kinetic_energy_and_motion": "Te 91%"}, {"frequency_cm-1": 116, "symmetry": "Eu", "allowed_in": "infrared", "gruneisen_parameter": null, "slope_cm-1_per_GPa": null, "kinetic_energy_and_motion": "Te 57%, Ge 32%"}, {"frequency_cm-1": 117, "symmetry": "Eg", "allowed_in": "Raman", "gruneisen_parameter": null, "slope_cm-1_per_GPa": null, "kinetic_energy_and_motion": "Te 57%, Ge 34%"}, {"frequency_cm-1": 121, "symmetry": "A2u", "allowed_in": "infrared", "gruneisen_parameter": null, "slope_cm-1_per_GPa": null, "kinetic_energy_and_motion": "Te 97%"}, {"frequency_cm-1": 156, "symmetry": "A1g", "allowed_in": "Raman", "gruneisen_parameter": null, "slope_cm-1_per_GPa": null, "kinetic_energy_and_motion": "Ge 69%, Te 30%"}, {"frequency_cm-1": 161, "symmetry": "A2u", "allowed_in": "infrared", "gruneisen_parameter": null, "slope_cm-1_per_GPa": null, "kinetic_energy_and_motion": "Ge 75%, Te 24%"}, {"frequency_cm-1": 164, "symmetry": "A1g", "allowed_in": "Raman", "gruneisen_parameter": null, "slope_cm-1_per_GPa": null, "kinetic_energy_and_motion": "Ge 90%"}, {"frequency_cm-1": 173, "symmetry": "A2u", "allowed_in": "infrared", "gruneisen_parameter": null, "slope_cm-1_per_GPa": null, "kinetic_energy_and_motion": "Sb 55%, Te 35%; stretches Sb–Te"}, {"frequency_cm-1": 174, "symmetry": "A1g", "allowed_in": "Raman", "gruneisen_parameter": null, "slope_cm-1_per_GPa": null, "kinetic_energy_and_motion": "Sb 61%, Te 37%; stretches Sb–Te"}], "bulk_modulus_GPa": 39, "percent_change_of_axes_for_1_percent_of_volume": {"a": 0.24, "c": 0.53}}, "structure": {"cell": {"a": 4.23, "c": 72.338}, "sites": [["Ge", "6c", 0, 0, 0.0708], ["Ge", "6c", 0, 0, 0.3098], ["Sb", "6c", 0, 0, 0.4553], ["Te", "3a", 0, 0, 0], ["Te", "6c", 0, 0, 0.1456], ["Te", "6c", 0, 0, 0.2394], ["Te", "6c", 0, 0, 0.3804]], "relaxed_in": "r²SCAN+rVV10", "starting_structure": "a calculated one, made by putting other elements into a structure from the Materials Project or the Crystallography Open Database and relaxing it with the learned potential PET-OMat"}, "ground_state": {"method": "r²SCAN+rVV10", "program": "dft", "energy_above_hull_meV_per_atom": 27, "magnetic_order": "none"}, "notes_on_the_results": {"notes": ["An imaginary frequency means that in r²SCAN+rVV10 the crystal would distort along that vibration. Moving the atoms along the vibration at 81i cm⁻¹ would lower the space group to Cm or C2, or further, depending on how its components are combined.", "No shift counts as a value, since the structure is unstable as calculated.", "Its harmonic spectrum, by frozen waves, has a mode of 80i cm⁻¹ at Γ, so the crystal may distort at 0 K, and all of this is for the undistorted structure."]}, "run_times": {"this_property": ["r²SCAN+rVV10 relaxation in a fixed cell, 7 runs (13 atoms, 121 k-points): from 6 s (1 step) to 17 s (4 steps) on 16 vCPUs (AMD EPYC), summing to 84 s.", "r²SCAN+rVV10 finite-difference Γ-point phonons with their ground state, 3 runs (13 atoms, 121 k-points): 75 s to 4.3 min each on 16 vCPUs, summing to 8.8 min.", "Together these used 2.7 vCPU-hours."]}}